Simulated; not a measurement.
{"fragment": "cyclo[CH(SiCl)CHCHCHCH]", "formula": "SiC5H5Cl", "face": "TaSi₂(10-12)", "about": "Part of a network of reactions for the thermal atomic layer deposition of TaSi2 on itself. The slab was cut from the crystal at rev-vdW-DF2's lattice (a = 4.800, c = 6.586 Å), and is 7.6 Å thick, with its lowest 52% of atoms held and Si outermost. In rev-vdW-DF2 it had the lowest surface energy of 24 endings of 6 low-index faces that aren't polar, each in its smallest cell, at chemical potentials midway between those of the film's equilibria with its two neighbouring solids. In rev-vdW-DF2's tests of this slab with Cl, CO and an adatom, a finer k-mesh than the energies' moved an energy of adsorption by up to 0.009 eV (0.6%), a wider cell (where the site was the same) by 0.01 eV (0.7%), and more held layers by 0.06 eV (3.8%), where the percentages are of those energies' mean size.", "method": "Plane-wave PAW DFT. rev-vdW-DF2 made the structures and vibrations, from starts that learned potentials proposed, and r²SCAN+rVV10, optB88-vdW and RPBE are single points on those structures. optB88-vdW is close kin to rev-vdW-DF2, so their agreement shows little, and RPBE has no dispersion, so it binds large fragments too weakly. A star marks what is adsorbed. Each fragment is alone in its cell on a clean face, where a film that grows is crowded and rough. Energies are electronic, with no zero-point energy unless they say so. The slab is Ta27Si60, with its lowest 45 atoms held, in a cell of 1.53 nm² by 25 Å, with a dipole correction. Its k-mesh is 2×2 shifted for structures and 3×3 shifted for energies, which are extrapolated from a Gaussian smearing of 0.2 eV. Each energy had a search for lower electronic states. rev-vdW-DF2's also tested for a magnet, and the other methods have spin only where it found one. Free molecules and solids were relaxed in rev-vdW-DF2 too, in cells and meshes of their own, and each method has one cutoff for them and the slab. Atoms count as bonded within 1.22 times the sum of their covalent radii plus 0.1 Å, and hollows of different stacking aren't told apart. Wavenumbers are with the slab held still, so by the reduced mass the stretch of a bond to one of its atoms is too low, by up to about half where that atom is much the lighter.", "search": "The learned potential PET-MAD relaxed 112 starts, which were made by docking it at random sites. It then tried 96 changes to the lowest. Another learned potential relaxed 144 more starts. DFT relaxed 5 of the proposed structures.", "known_errors": ["Against 9 binding energies of H, O and small molecules on Ru, Rh and Ir, derived from measurements, the mean absolute error was 0.33 eV (29% of the mean size) in rev-vdW-DF2, 0.49 (43%) in r²SCAN+rVV10, 0.33 (29%) in optB88-vdW and 0.29 (25%) in RPBE. In rev-vdW-DF2, all of them were too strong. RPBE's error is mostly that of NH₃ and two alkanes, which it binds too weakly or not at all. In rev-vdW-DF2, 7 differences between them of over 0.2 eV (0.61 on average) were 25% off, and 100% had the right sign. So rev-vdW-DF2 missed our pass mark (0.2 eV and 25%, with differences under 50% off and 85% right in sign). Trends between faces are barely tested. No measured case had a halogen, a precursor or a large ligand, or was on Mo or a compound.", "A random 75 early fragments were searched again, about three times as hard and from another seed. In rev-vdW-DF2 that found a state over 0.1 eV lower (3% of a mean formation energy) in 6 of them, by at most 0.8 eV. The larger ones among them had had about 50 to 65 starts on PET-MAD, where later ones have 112."], "first_starts_that_became_something_else_on_PET-MAD": {"[Cl][Si]1[CH]2[CH][CH][CH][CH]21*": 16, "cyclo[CH(Si)CHCHCHCH]* + Cl*": 7, "(Cp)* + SiCl*": 1}, "formation_energy_eV": {"reaction": "HCl(g) + SiH4(g) + 5 CH4(g) → cyclo[CH(SiCl)CHCHCHCH]* + 10 H2(g)", "rev-vdW-DF2": 3.66, "r²SCAN+rVV10": 4.34, "optB88-vdW": 3.77, "RPBE": 5.88, "range": "2.22 eV, 50% of their mean size (0.68 eV without RPBE)", "signs": "agree"}, "in_rev-vdW-DF2": {"bonded": "Si to 1 Si and 2 Ta; C to 1 Si (×2); C to 1 Ta (×2)", "bonds_to_the_slab_Å": {"Si2–Ta(s)": [2.63, 2.74], "Si2–Si(s)": [2.67], "C5–Si(s)": [1.94], "C7–Ta(s)": [2.79], "C9–Ta(s)": [2.77], "C11–Si(s)": [1.93]}, "own_bonds_Å": {"Cl1–Si2": 2.16, "Si2–C3": 1.95, "C3–C5": 1.54, "C5–C7": 1.5, "C7–C9": 1.37, "C3–C11": 1.55, "C9–C11": 1.5}, "bader_charge_e": -1.58, "bader_charges_e": {"Cl1": -0.74, "Si2": 0.94, "C3": -0.57, "C5": -0.56, "C7": -0.14, "C9": -0.14, "C11": -0.59}, "work_function_eV": {"clean": 4.94, "with_it": 4.75}, "d_band_centre_of_the_bonded_atoms_when_clean_eV": 0.61, "largest_move_of_a_slab_atom_Å": 0.27, "poses_and_their_eV_above_it_on_the_structures_mesh": [["Si to 1 Si and 2 Ta; C to 1 Si (×2); C to 1 Ta (×2)", 0.0], ["Si to 2 Si and 1 Ta; C to 1 Si (×2); C to 1 Ta (×2)", 0.33], ["Cl to 1 Ta; Si to 2 Si and 2 Ta; C to 1 Si (×2); C to 1 Ta (×2)", 0.36], ["Si to 1 Si and 1 Ta; C to 1 Si", 0.56], ["Si to 1 Si and 1 Ta; C to 1 Ta; C to 1 Si", 0.58]], "structure_Å": "Cl1 0.00 0.00 2.76; Si2 -1.04 -0.94 1.12; C3 -2.63 -1.59 2.04; H4 -2.52 -1.34 3.11; C5 -2.79 -3.10 1.83; H6 -2.35 -3.73 2.62; C7 -4.27 -3.30 1.61; H8 -4.76 -4.27 1.70; C9 -4.89 -2.11 1.38; H10 -5.97 -1.97 1.28; C11 -3.92 -0.97 1.47; H12 -4.29 -0.11 2.05; Ta(s) -1.23 0.51 -1.20; Ta(s) 0.15 -2.34 -0.76; Si(s) 1.17 0.03 -0.01; Si(s) -2.12 -3.62 0.08; Ta(s) -4.50 -3.11 -1.17; Si(s) -3.54 -0.36 -0.32"}, "run_times": ["a search for a fragment's poses with the learned potential PET-MAD (99 atoms): 662 s on 16 vCPUs (AMD EPYC).", "relaxations with a learned potential, and not DFT (99 atoms): 34 s on one shared H100.", "rev-vdW-DF2 relaxation of a slab, 6 runs (87 to 99 atoms): 36 to 1,169 s each on 16 vCPUs (AMD EPYC, Intel Xeon).", "rev-vdW-DF2 single point on a slab, with a search for lower electronic states, 3 runs (87 to 99 atoms): 24 to 328 s each on 16 vCPUs (AMD EPYC).", "r²SCAN+rVV10 single point on a slab, with a search for lower electronic states, 2 runs (87 to 99 atoms): 135 to 215 s each on 16 vCPUs (AMD EPYC).", "optB88-vdW single point on a slab, with a search for lower electronic states, 2 runs (87 to 99 atoms): 43 to 185 s each on 16 vCPUs (AMD EPYC, Intel Xeon).", "RPBE single point on a slab, with a search for lower electronic states, 2 runs (87 to 99 atoms): 48 to 67 s each on 16 vCPUs (AMD EPYC, Intel Xeon).", "rev-vdW-DF2 force constants of an adsorbate by finite differences in the DFT code, 2 runs (99 atoms): 749 to 2,217 s each on 16 vCPUs (AMD EPYC, Intel Xeon)."]}